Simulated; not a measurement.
{"formula": "C12H10BrNO", "space_group": "P-1", "property": "band gap under pressure", "method": {"name": "r²SCAN+rVV10, from cells of slightly less and more volume with the shape and atoms relaxed, at 0 K", "program": "dft", "known_error": "In our tests of r²SCAN on nine mostly stiff crystals without moments, the gap's dE/d ln V was on average 1.0 eV from the measured one and its dE/dP 7 meV per GPa, though a soft crystal's error per GPa can be many times that."}, "notes": ["Its molecules, chains or layers are only weakly bound to one another, so the modulus, and any slope per GPa, is rough.", "The remaining notes are on the crystal's structure and ground state.", "In a crystal of molecules, the gap in r²SCAN+rVV10 was typically 35 to 45% narrower than by G₀W₀ in our tests."], "values": {"gap_slope_with_pressure_meV_per_GPa": -103, "gap_slope_with_log_volume_eV": 1.13, "least_direct_gap_slope_with_log_volume_eV": 1.13, "hydrostatic_bulk_modulus_GPa": 10.9}, "structure": {"cell": {"a": 7.884, "b": 8.202, "c": 9.013, "alpha": 96.19, "beta": 100.78, "gamma": 111.38}, "sites": [["C", "2i", 0.0867, 0.4469, 0.3121], ["C", "2i", 0.1215, 0.7576, 0.3235], ["C", "2i", 0.1357, 0.6053, 0.2503], ["C", "2i", 0.1742, 0.9111, 0.2627], ["C", "2i", 0.1996, 0.6071, 0.1154], ["C", "2i", 0.2373, 0.9151, 0.127], ["C", "2i", 0.2486, 0.7608, 0.0547], ["C", "2i", 0.2592, 0.0679, 0.9085], ["C", "2i", 0.2913, 0.0794, 0.0629], ["C", "2i", 0.3006, 0.2173, 0.8248], ["C", "2i", 0.305, 0.1695, 0.6603], ["C", "2i", 0.3757, 0.2535, 0.1726], ["H", "2i", 0.0689, 0.7536, 0.4265], ["H", "2i", 0.1635, 0.0289, 0.32], ["H", "2i", 0.1729, 0.0588, 0.5997], ["H", "2i", 0.196, 0.9363, 0.8356], ["H", "2i", 0.2117, 0.4902, 0.0582], ["H", "2i", 0.2777, 0.2726, 0.2361], ["H", "2i", 0.2995, 0.7615, 0.9509], ["H", "2i", 0.3262, 0.2841, 0.6044], ["H", "2i", 0.4158, 0.1202, 0.6545], ["H", "2i", 0.434, 0.3667, 0.1192], ["O", "2i", 0.3258, 0.3692, 0.8818], ["N", "2i", 0.0502, 0.3152, 0.3587], ["Br", "2i", 0.4106, 0.7341, 0.6648]], "relaxed_in": "r²SCAN+rVV10", "starting_structure": "a measured one from the Crystallography Open Database"}, "ground_state": {"method": "r²SCAN+rVV10", "program": "dft", "energy_above_hull_meV_per_atom": 287, "band_gap_eV": 2.6, "magnetic_order": "none"}, "notes_on_the_results": {"notes": ["With 2% less and more volume (steps of 0.02 in ln V), and the shape and atoms relaxed, the pressure changes by +0.24 and −0.20 GPa, which is a bulk modulus of 10.9 GPa. Each 1% of volume changes a by 0.67%, b by 0.20% and c by 0.13%, and the angles too.", "The r²SCAN+rVV10 gap changes by −23 meV when squeezed and by +22 meV when stretched, so dE/d ln V is 1.13 eV and dE/dP is −103.3 meV per GPa.", "The gap stays direct, so the least direct gap has nearly the same slope.", "The remaining notes are on the crystal's structure and ground state.", "Its volume ends 8% smaller than in the measured structure from which it began. The calculation leaves out thermal and zero-point expansion."]}, "run_times": {"this_property": ["r²SCAN+rVV10 relaxation in a fixed cell, 11 runs (50 atoms, 80 k-points): from 30 s (1 step) to 4.4 min (11 steps) on 16 vCPUs, summing to 15 min.", "r²SCAN+rVV10 single point with band energies, 3 runs (50 atoms): from 12 s (18 k-points, bands at 54 k-points) to 22 s (3×3×3 k-mesh, bands at 53 k-points) on 16 vCPUs, summing to 49 s.", "Together these used 4.2 vCPU-hours."]}}